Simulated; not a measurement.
{"formula": "Sr2ZrO4", "space_group": "Pbam", "property": "surface energy and band edges", "of": {"face": "(1 0 1)", "termination": "O, with O at 0.45 Å and Sr at 0.64 Å beneath it as cut"}, "method": {"name": "r²SCAN on a slab, with HSE06 for the band edges that are marked so", "program": "dft", "known_error": "In our tests on ten faces, ionisation energies were on average 0.4 eV off in HSE06 and 0.8 in r²SCAN, and up to 1.1 and 1.7 too low (MgO), and seven faces' affinities 0.3 and 0.4 eV off on average, and up to 0.9 and 1.2; the surface energy is untested."}, "notes": ["The band edges are the crystal's own, and leave out the face's states in the gap.", "The cut isn't flat, but goes round some atoms.", "The cut breaks 14.1 Sr–O (2.49 to 2.95 Å) and 5.6 Zr–O (2.18 Å) bonds per nm², for the two new faces together.", "The slab is bare and stoichiometric. A learned potential (PET-OMat) chose its cut and starting positions, from which r²SCAN relaxed it, with its middle held. A reconstruction may have been missed.", "The remaining notes are on the crystal's structure and ground state.", "The gap in r²SCAN is typically 20 to 30% too narrow, by our tests."], "caution": "Some of these results are doubtful; see the notes after them.", "structure": {"cell": {"a": 6.052, "b": 10.252, "c": 3.381}, "sites": [["Sr", "4g", 0.0669, 0.3204, 0], ["Zr", "2b", 0, 0, 0.5], ["O", "4g", 0.2146, 0.0458, 0], ["O", "4h", 0.1322, 0.8139, 0.5]], "relaxed_in": "r²SCAN", "starting_structure": "a calculated one from the Open Quantum Materials Database", "slab": {"atoms": 84, "thickness_A": 17.7, "surface_cell": {"a": 6.93, "b": 10.25, "gamma": 90.0}}}, "values": {"surface_energy_J_per_m2": 0.91, "ionisation_energy_eV": 4.62, "electron_affinity_eV": 0.55, "ionisation_energy_hse06_eV": 5.32, "electron_affinity_hse06_eV": 0.2, "gap_at_face_eV": 3.35, "filled_surface_states_above_valence_top_eV": 0.26, "empty_surface_states_below_conduction_bottom_eV": 0.46, "tensile_surface_stress_averaged_over_directions_N_per_m": 0.0, "outer_atoms_move_out_from_slab_middle_A": {"O": -0.79}}, "ground_state": {"method": "r²SCAN", "program": "dft", "energy_above_hull_meV_per_atom": 30, "magnetic_order": "none"}, "notes_on_the_results": {"notes": ["The lowest of the face's empty states lies only 1.01 eV under the vacuum level, and so may reach well outside the face.", "The surface stress isn't converged with thickness: a thinner slab gives -0.4 N/m.", "The remaining notes are on the crystal's structure and ground state.", "Another structure of this formula, one built by analogy in space group P4_2/ncm, lies 15 meV per atom below the crystal."]}, "run_times": {"this_property": ["The learned potential PET-OMat, first guess at the structure, which DFT may not use (14 atoms): 9 s on 4 vCPUs (AMD EPYC).", "The learned potential PET-OMat, screening and relaxations of candidate slabs, 3 runs (at most 128 atoms): from 47 s (1 face) to 6.8 min (14 faces) on 16 vCPUs, summing to 8.7 min.", "r²SCAN relaxation in a fixed cell, 6 runs (cell with vacuum): from 20 s (28 atoms, 15 k-points, 7 steps) to 74 s (84 atoms, 6 k-points, 7 steps) on 16 vCPUs (AMD EPYC), summing to 4.3 min.", "r²SCAN single point, 7 runs (cell with vacuum): from 16 s (56 atoms, 4 k-points) to 44 s (42 atoms, 24 k-points) on 16 vCPUs (AMD EPYC), summing to 3.4 min.", "r²SCAN single point, 5 runs: from 10 s (14 atoms, 72 k-points) to 54 s (28 atoms, 24 k-points, cell with vacuum) on 4 vCPUs (AMD EPYC), summing to 1.9 min.", "r²SCAN single point with band energies, 3 runs (cell with vacuum): from 55 s (84 atoms, 6 k-points, bands at 17 k-points) to 2.0 min (84 atoms, 6 k-points, bands at 14 k-points) on 16 vCPUs (AMD EPYC), summing to 4.3 min.", "r²SCAN single point with band energies, 2 runs (14 atoms, bands at 1 k-point): 10 s (30 k-points) and 10 s (32 k-points) on 4 vCPUs (AMD EPYC).", "HSE06 single point with band energies (14 atoms, 30 k-points, bands at 3 k-points): 20 s on 16 vCPUs (AMD EPYC).", "HSE06 single point, 3 runs (cell with vacuum): from 3.2 min (28 atoms, 8 k-points) to 70 min (56 atoms, 4 k-points) on 16 vCPUs (AMD EPYC), summing to 2.3 h.", "Together these used 42 vCPU-hours.", "These runs were for 3 cuts of its faces together."]}}